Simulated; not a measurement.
{"material": "Pm-3m MgAu(110) on Cmmm Nb₅B₆(010)", "family": "joints between two conductors", "design": {"substrate": "Nb5B6", "film": "MgAu", "fit": 1}, "method": "One abrupt interface between two stoichiometric slabs in vacuum, at 0 K, with the film strained to the substrate. Indices are on the axes of each space group's standard setting. Each crystal was relaxed beforehand in r²SCAN+rVV10 in VASP. The learned potential PET-MAD ranked its faces and endings, and with D3 chose the arrangement, and but for magnetic metals and some other magnets set the film's thinning and inner displacements and each slab's far face, which DFT holds as they are. r²SCAN+rVV10 in our DFT code (PAW, 480 eV, dipole correction) relaxed up to 6 Å on each side of the interface, and the same atoms of each slab alone, for up to three pairs of endings. The values are those of the pair with the highest work of separation less the cost of its two cuts, which is the potential's less what the bare slabs gain in DFT.", "check_against_measurements": {"summary": "The works were compared with published values for 30 pairs. The 6 pairs of solid elements, whose values rest on estimated surface energies, were 0.27 J/m² off (root mean square), but the 24 of a metal on a carbide, nitride or boride, mostly measured as liquid drops and then raised by 28% (the median by which the solid metals' calculated surface energies exceed their liquids' measured surface tensions), were 1.3 J/m² too high on average, and their differences hardly beat predicting none (1.15 against 1.26 J/m²). The work functions of 41 faces, nearly all of elements, were 0.31 eV off, and 0.11 eV too low on average. Works between other compounds, and the distance, are unchecked. About a fifth of the library was added after this comparison: most of its magnets, ordered alloys and semimetals, every crystal of over 24 atoms, and those with Pr, Nd or a noble gas.", "properties": {"work of separation": {"bar": "missed, with an error in a change of 1.18 J/m², against a bar of 0.45 and 1.44 for predicting no change", "least_change_taken_as_resolved": "1.45 J/m²"}, "contact potential": {"bar": "missed, with an error in a change of 0.41 eV, against a bar of 0.30 and 0.82 for predicting no change", "least_change_taken_as_resolved": "0.45 eV"}}}, "warnings": ["Nothing tests how far the two crystals would react in time, or whether this interface could be grown. Other faces, endings or oxygen contents can give very different values."], "substrate": {"formula": "Nb5B6", "space_group": "Cmmm", "lattice_lengths_A": [3.152, 22.757, 3.299], "face": "(010)", "cells_in_the_ending": 1, "outer_planes_before_relaxing": "Nb, B at 0.7 Å, B at 1.8 Å, Nb at 2.5 Å", "on_the_relaxed_bare_face": "each element's outermost atom lies at a depth of 0.0 Å for Nb and 0.8 Å for B", "bare_work_function_eV": 4.07}, "film": {"formula": "MgAu", "space_group": "Pm-3m", "lattice_lengths_A": [3.253, 3.253, 3.253], "face": "(110)", "cells_in_the_ending": 1, "outer_planes_before_relaxing": "MgAu, MgAu at 2.3 Å", "on_the_relaxed_bare_face": "each element's outermost atom lies at a depth of 0.0 Å for Mg and 0.1 Å for Au", "note": "The lattice lengths are the unstrained crystal's, and the bare levels the strained film's.", "bare_work_function_eV": 4.09}, "fit": "2 cells of MgAu(110) on 3 of Nb₅B₆(010), with [001] along [001], in 31.2 Å² and 86 atoms; the film is strained by +2.8% and +1.4% in the plane and −1.2% along its normal", "values": {"work_of_separation_J_per_m2": 2.79, "shortest_distance_across_A": 2.7, "contact_potential_eV": 0.02}, "standard_errors": {}, "definitions": {"work_of_separation_J_per_m2": "The energy to part the interface into two relaxed slabs, with the film still strained.", "shortest_distance_across_A": "The shortest distance between an atom of the substrate and one of the film.", "contact_potential_eV": "The film's work function less the substrate's, on the bare faces that join."}, "search": ["the learned potential PET-MAD, with D3's dispersion, relaxed 32 placings of 2 pairs of endings, and has a work of separation of 3.17 J/m² for this one", "Nb₅B₆ ends, before relaxing and in one cell of its face, in Nb, B at 0.7 Å, B at 1.8 Å, Nb at 2.5 Å", "MgAu ends, before relaxing and in one cell of its face, in MgAu, MgAu at 2.3 Å"], "other_endings": ["in the same DFT with Nb₅B₆ ending in Nb, B at 0.7 Å, B at 1.7 Å, Nb at 2.6 Å, which ranks 0.01 J/m² behind: contact potential +0.03 eV and work of separation 2.78 J/m², with a bare work function of 4.06 eV for Nb₅B₆ and Au–Nb nearest across (its joined cell's furthest atom, of Mg, moved 0.21 Å)", "another pair of endings ties with the first, in this ranking or in the potential's alone, so its values could have come first"], "bonding": "shortest distance across 2.70 Å (Au–Nb, the film's atom first); contacts within 1.17 times their covalent radii and 0.7 Å of both atoms' shortest: Au–Nb 12.8 per nm² at 2.70–3.31 Å, Mg–Nb 19.2 per nm² at 3.05–3.25 Å", "structure": {"cell_A": [[0.0, 3.299, 0.0], [-9.455, 0.0, 0.0], [0.0, 0.0, 46.08]], "symbols": "Nb B B Nb B B Nb Nb B B Nb Nb B B Nb B B Nb Nb B B Nb Nb B B Nb B B Nb Nb B B Nb Nb B B Nb B B Nb Nb B B Nb Nb B B Nb B B Nb Nb B B Nb Nb B B Nb B B Nb Nb B B Nb Mg Au Mg Au Mg Au Mg Au Mg Au Mg Au Mg Au Mg Au Mg Au Mg Au", "substrate_atoms": 66, "positions_from_the_learned_potential_A": [[-4.73, 3.3, 6.85], [-6.31, 1.65, 7.55], [-4.73, 1.65, 8.49], [-6.31, 3.3, 9.39], [-4.73, 1.65, 10.29], [-3.15, 1.65, 11.25], [-4.73, 0.0, 11.98], [-6.3, 1.65, 13.8], [-4.73, 0.0, 14.55], [-3.15, 0.0, 15.59], [-4.73, 1.65, 16.34], [-6.3, 0.0, 18.16], [-4.73, 1.65, 18.89], [-6.3, 1.65, 19.86], [-4.73, 0.0, 20.76], [-3.15, 1.65, 21.66], [-4.73, 1.65, 22.62], [-6.3, 3.3, 23.35], [-4.72, 1.65, 25.2], [-6.3, 3.3, 25.95], [-4.72, 0.0, 26.96], [-6.32, 1.65, 27.7], [-1.58, 3.3, 6.85], [-3.15, 1.65, 7.55], [-1.58, 1.65, 8.49], [-3.16, 3.3, 9.39], [-1.58, 1.65, 10.29], [-0.0, 1.65, 11.25], [-1.58, 0.0, 11.98], [-3.15, 1.65, 13.8], [-1.58, 0.0, 14.55], [-0.0, 0.0, 15.59], [-1.58, 1.65, 16.34], [-3.15, 0.0, 18.16], [-1.58, 1.65, 18.89], [-3.15, 1.65, 19.86], [-1.58, 0.0, 20.76], [-0.0, 1.65, 21.66], [-1.58, 1.65, 22.62], [-3.15, 3.3, 23.35], [-1.57, 1.65, 25.18], [-3.15, 3.3, 25.95], [-1.57, 0.0, 26.89], [-3.13, 1.65, 27.7], [-7.88, 3.3, 6.85], [-0.0, 1.65, 7.55], [-7.88, 1.65, 8.49], [-0.0, 3.3, 9.39], [-7.88, 1.65, 10.29], [-6.31, 1.65, 11.25], [-7.88, 0.0, 11.98], [0.0, 1.65, 13.8], [-7.88, 0.0, 14.55], [-6.3, 0.0, 15.59], [-7.88, 1.65, 16.34], [0.0, 0.0, 18.16], [-7.88, 1.65, 18.89], [-9.46, 1.65, 19.86], [-7.88, 0.0, 20.76], [-6.3, 1.65, 21.66], [-7.88, 1.65, 22.62], [-9.45, 3.3, 23.34], [-7.88, 1.65, 25.18], [-9.45, 0.0, 25.97], [-7.88, 0.0, 26.89], [-9.45, 1.65, 27.75], [-9.41, 0.01, 39.23], [-7.05, 1.66, 39.1], [-7.04, 0.01, 36.94], [-9.41, 1.66, 36.93], [-9.4, 0.01, 34.67], [-7.04, 1.66, 34.67], [-7.02, 0.01, 32.43], [-9.43, 1.66, 32.46], [-9.44, 0.01, 30.25], [-7.25, 1.66, 30.22], [-4.68, 0.01, 39.23], [-2.32, 1.66, 39.1], [-2.31, 0.01, 36.94], [-4.68, 1.66, 36.93], [-4.67, 0.01, 34.67], [-2.31, 1.66, 34.67], [-2.37, 0.01, 32.43], [-4.69, 1.66, 32.23], [-4.72, 0.0, 29.88], [-2.19, 1.66, 30.21]], "relaxed_positions_A": [[-4.73, 3.3, 6.85], [-6.31, 1.65, 7.55], [-4.73, 1.65, 8.49], [-6.31, 3.3, 9.39], [-4.73, 1.65, 10.29], [-3.15, 1.65, 11.25], [-4.73, 0.0, 11.98], [-6.3, 1.65, 13.8], [-4.73, 0.0, 14.55], [-3.15, 0.0, 15.59], [-4.73, 1.65, 16.34], [-6.3, 0.0, 18.16], [-4.73, 1.65, 18.89], [-6.3, 1.65, 19.86], [-4.73, 0.0, 20.76], [-3.15, 1.65, 21.66], [-4.73, 1.65, 22.62], [-6.31, 3.3, 23.34], [-4.73, 1.65, 25.2], [-6.3, 3.3, 25.98], [-4.73, 0.0, 26.95], [-6.32, 1.65, 27.72], [-1.58, 3.3, 6.85], [-3.15, 1.65, 7.55], [-1.58, 1.65, 8.49], [-3.16, 3.3, 9.39], [-1.58, 1.65, 10.29], [-0.0, 1.65, 11.25], [-1.58, 0.0, 11.98], [-3.15, 1.65, 13.8], [-1.58, 0.0, 14.55], [0.0, 0.0, 15.59], [-1.58, 1.65, 16.34], [-3.15, 0.0, 18.16], [-1.58, 1.65, 18.89], [-3.15, 1.65, 19.86], [-1.58, 0.0, 20.76], [0.0, 1.65, 21.66], [-1.58, 1.65, 22.62], [-3.15, 3.3, 23.34], [-1.57, 1.65, 25.19], [-3.15, 3.3, 25.98], [-1.57, 0.0, 26.91], [-3.13, 1.65, 27.72], [-7.88, 3.3, 6.85], [-0.0, 1.65, 7.55], [-7.88, 1.65, 8.49], [-0.0, 3.3, 9.39], [-7.88, 1.65, 10.29], [-6.31, 1.65, 11.25], [-7.88, 0.0, 11.98], [0.0, 1.65, 13.8], [-7.88, 0.0, 14.55], [-6.3, 0.0, 15.59], [-7.88, 1.65, 16.34], [0.0, 0.0, 18.16], [-7.88, 1.65, 18.89], [-9.46, 1.65, 19.86], [-7.88, 0.0, 20.76], [-6.3, 1.65, 21.66], [-7.88, 1.65, 22.62], [-9.45, 3.3, 23.34], [-7.88, 1.65, 25.19], [-9.45, 0.0, 26.0], [-7.88, 0.0, 26.91], [-9.46, 1.65, 27.78], [-9.43, 0.01, 39.33], [-7.07, 1.66, 39.2], [-7.06, 0.01, 37.04], [-9.43, 1.66, 37.03], [-9.42, 0.01, 34.77], [-7.06, 1.66, 34.77], [-7.02, 0.01, 32.51], [-9.43, 1.66, 32.56], [-9.44, 0.01, 30.34], [-7.26, 1.66, 30.26], [-4.7, 0.01, 39.33], [-2.34, 1.66, 39.2], [-2.33, 0.01, 37.04], [-4.7, 1.66, 37.03], [-4.69, 0.01, 34.77], [-2.33, 1.66, 34.77], [-2.38, 0.01, 32.51], [-4.7, 1.66, 32.37], [-4.72, 0.0, 30.01], [-2.17, 1.66, 30.25]], "largest_force_eV_per_A": 0.032}, "run_times": ["structure search with the learned potential PET-MAD and D3 (86 atoms): 161 s on 16 vCPUs (AMD EPYC).", "r²SCAN+rVV10 relaxation of a slab in our DFT code, 5 runs (20 to 86 atoms): 30 to 271 s each on 16 vCPUs (Intel Xeon).", "r²SCAN+rVV10 single point of a slab in our DFT code, 5 runs (20 to 86 atoms): 23 to 413 s each on 16 vCPUs (Intel Xeon)."]}